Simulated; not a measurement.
{"formula": "InVSbF6", "space_group": "P3", "property": "spontaneous polarisation and its reversal", "method": {"name": "r²SCAN+U+rVV10 (U = 1 eV on V), by the Berry phase along a path from a relaxed non-polar structure, at 0 K", "program": "The DFT code, with our own scripts for that structure, the path, the branch and the barrier", "known_error": "In our tests on 22 ferroelectric phases, the polarisation at 0 K was typically 28% from the one measured at finite temperature and usually too high, by half or more in all five with barriers under 5 meV per atom. At worst it was 6.6 times the measured one in SrBi₂Ta₂O₉ and 3.5 times in Sn₂P₂S₆, or 1.9 and 2.3 times other published values, which we took up only after seeing those misses. No measurement tests the barrier or the field."}, "notes": ["The polarisation by this route is the change from the reference, a non-polar structure halfway to the reversed crystal, on the one branch that the Berry phase follows over 6 points of a path from there to the crystal, which are interpolated and not relaxed. It is the charge that this route carries, and one that moves other atoms, or turns whole molecules, can give another size or the opposite sign.", "The reference was relaxed with its symmetry held, and is given with its own axes, origin and order of sites.", "The reference is the top of the path. Another route could be easier.", "The ideal field comes from the path's steepest slope of the energy against the polarisation, with the whole crystal turning over at once. Real crystals switch at far lower fields, by moving the walls between domains, if they don't break down first.", "Of five far references that were found, DFT was given only the two that a learned potential, PET-OMat, chose after relaxing each itself. No value here is the potential's.", "References were sought only in the crystal's primitive cell. An antipolar order that needs a larger cell wasn't tried, and could lie far lower, even below the crystal.", "The values leave out spin–orbit coupling.", "The remaining notes are on the crystal's structure and ground state.", "In our tests on five chlorides and bromides, the gap in r²SCAN with a U was up to 1.5 eV too narrow. We have tested no fluoride, whose gap may be several eV too narrow.", "With spin–orbit coupling a gap in r²SCAN+U+rVV10 is usually too narrow, so it needn't be nearer the real one than the gap without.", "r²SCAN+U+rVV10 can choose the wrong magnetic order, or give one to a crystal that really has none."], "caution": "Some of these results are doubtful; see the notes after them.", "structure": {"cell": {"a": 5.854, "c": 4.896}, "sites": [["In", "1a", 0, 0, 0], ["V", "1b", "1/3", "2/3", 0.5442], ["Sb", "1c", "2/3", "1/3", 0.4582], ["F", "3d", 0.0687, 0.7336, 0.3378], ["F", "3d", 0.4564, 0.0412, 0.7321]], "relaxed_in": "r²SCAN+U+rVV10 (U = 1 eV on V)", "starting_structure": "a calculated one from the Alexandria database"}, "values": {"spontaneous_polarisation_μC_per_cm2": null, "switching_barrier_upper_bound_meV_per_atom": 78.7, "polar_well_depth_upper_bound_meV_per_atom": 78.7, "ideal_switching_field_upper_bound_MV_per_cm": 144, "polarisation_by_this_route_μC_per_cm2": 8.9, "its_components_along_the_axes_μC_per_cm2": {"c": 8.9}, "quanta_between_branches_μC_per_cm2": {"c": 54.0}, "shifts_along_the_polarisation_Å": {"In": -0.17, "V": 0.05, "Sb": -0.38, "F1": 0.03, "F2": -0.03}, "reference_band_gap_eV": 1.5, "reference_energy_above_the_crystal_meV_per_atom": 78.7, "reference_structure": {"space_group": "P312", "cell": {"a": 5.823, "c": 5.485}, "sites": [["In", "1a", 0, 0, 0], ["V", "1d", "1/3", "2/3", 0.5], ["Sb", "1f", "2/3", "1/3", 0.5], ["F", "6l", 0.0148, 0.3787, 0.7039]]}}, "ground_state": {"method": "r²SCAN+U+rVV10", "program": "dft", "energy_above_hull_meV_per_atom": 248, "magnetic_order": "ferromagnetic", "kind_of_order_is_decided_in_this_method": false}, "notes_on_the_results": {"notes": ["The polarisation is given as this route's and not as the crystal's, since the route carries so little charge for its barrier that a field is unlikely to drive it.", "The shifts of the crystal's sites run from the reference to the crystal, and are measured from the mean of the F atoms. The largest shift in any direction is 0.50 Å, of F.", "The path has a gap at every point that was calculated.", "The search went on to far references, which take a large shear, or a shift of over 1.2 Å for some atom or 0.56 Å as a root mean square. Their paths' values are printed only for comparison, since a real crystal may well not switch by so long a route.", "A far one, in space group P-6, lies 196 meV per atom above the crystal. Its unrelaxed path's barrier is 196 meV per atom, and it carries 8.9 μC/cm².", "The remaining notes are on the crystal's structure and ground state.", "The magnetic order is undecided, since the lowest states are too close to rank with confidence.", "The gap depends on the order: in r²SCAN+U+rVV10 and on the same k-points, another state, with opposed spins and no net moment, has a gap that is 0.11 eV wider."]}, "run_times": {"this_property": ["r²SCAN+U+rVV10 relaxation, 12 runs (9 atoms, spin-polarised): from 6 s (80 k-points, 2 steps) to 2.0 min (288 k-points, 10 steps) on 16 vCPUs (AMD EPYC), summing to 7.3 min.", "r²SCAN+U+rVV10 relaxation (9 atoms, 4×4×4 k-mesh, spin-polarised, 2 steps): 16 s on 4 vCPUs (AMD EPYC).", "r²SCAN+U+rVV10 single point with band energies, 6 runs (9 atoms, 7×7×7 k-mesh, spin-polarised): from 9 s (bands at 14 k-points) to 17 s (bands at 84 k-points) on 16 vCPUs (AMD EPYC), summing to 82 s.", "r²SCAN+U+rVV10 single point with Berry-phase polarisation, 2 runs (9 atoms, 252 k-points, spin-polarised): 22 s each on 4 vCPUs (AMD EPYC).", "r²SCAN+U+rVV10 single point with Berry-phase polarisation, 13 runs (9 atoms, 252 k-points, spin-polarised): 9 to 15 s each on 16 vCPUs (AMD EPYC), summing to 2.4 min.", "The learned potential PET-OMat, screening of polarisation-switching paths (9 atoms, 5 paths): 30 s on 4 vCPUs (AMD EPYC).", "r²SCAN+U+rVV10 single point (9 atoms, 640 k-points, spin-polarised): 33 s on 16 vCPUs (AMD EPYC).", "Together these used 3.2 vCPU-hours."]}}